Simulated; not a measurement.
{"material": "amorphous Hf₆₅Si₃₅ oxynitride with 50% N", "nominal_atomic_percent": {"Hf": 25.0, "N": 30.77, "O": 30.77, "Si": 13.46}, "how_its_cells_were_made": "The learned potential PET-MAD-S 1.6 cooled 6 melts of about 104 atoms (starting temperature 4300 to 4500 K) at 96 to 98 K/ps, with its pressure corrected to DFT's, to 45% of their starting temperature, and then to 300 K in a few ps. VASP, in r²SCAN+rVV10 without spin, then relaxed each glass's atoms and volume at 0 K. Springs kept the hot anions from pairing. So fast a quench leaves more disorder than a real glass has, and the composition may really crystallise or unmix.", "cell": "Number 6 of 6. One cell's values scatter about the glass's.", "atoms_in_the_cell": {"Hf": 26, "N": 32, "O": 32, "Si": 14}, "structure": {"method": "A learned potential's quench, last relaxed in r²SCAN+rVV10 by our DFT code.", "cubic_cell_side_angstrom": 10.935, "positions_angstrom": {"Hf": [[10.53, 0.81, 5.02], [1.92, 1.1, 7.77], [3.25, 9.79, 0.38], [9.05, 9.46, 10.51], [5.85, 8.4, 1.64], [8.68, 6.69, 9.09], [6.08, 5.54, 7.04], [2.23, 5.73, 0.13], [9.02, 8.98, 2.86], [0.32, 4.15, 8.77], [1.76, 1.97, 10.86], [5.34, 4.72, 10.08], [5.47, 7.78, 9.2], [8.67, 3.5, 6.52], [4.09, 8.88, 6.47], [7.08, 10.46, 8.46], [5.12, 2.67, 6.56], [1.12, 3.7, 5.5], [3.06, 5.72, 7.96], [6.9, 5.01, 4.09], [0.8, 5.93, 3.38], [10.23, 4.15, 0.97], [3.0, 8.52, 3.33], [4.84, 2.8, 1.48], [6.82, 10.5, 4.88], [0.51, 8.11, 1.13]], "N": [[1.98, 8.24, 10.54], [7.84, 5.64, 5.8], [6.69, 5.98, 8.94], [1.78, 4.0, 7.37], [9.3, 2.78, 10.35], [4.99, 8.86, 10.87], [3.87, 6.26, 9.72], [5.08, 4.43, 3.05], [8.99, 0.07, 9.29], [4.56, 7.01, 7.13], [10.33, 7.99, 9.96], [0.77, 3.92, 2.97], [6.99, 10.0, 2.62], [7.49, 8.58, 9.39], [3.0, 0.41, 9.91], [1.08, 3.91, 10.78], [2.28, 8.56, 5.23], [0.53, 1.77, 9.08], [10.16, 9.75, 1.27], [8.76, 2.91, 2.0], [1.74, 9.67, 2.07], [3.88, 4.75, 0.9], [1.24, 5.99, 9.15], [8.89, 5.57, 0.02], [7.87, 10.26, 6.65], [10.69, 9.96, 6.23], [6.45, 3.31, 0.34], [2.92, 2.93, 4.42], [9.61, 5.02, 7.69], [9.29, 7.63, 7.09], [5.05, 4.49, 5.51], [6.13, 6.25, 0.88]], "O": [[10.46, 7.57, 3.01], [5.23, 9.23, 4.96], [5.21, 9.49, 8.04], [6.8, 3.39, 7.25], [0.35, 5.97, 1.24], [4.02, 2.73, 10.32], [9.32, 2.1, 7.67], [2.4, 10.2, 7.13], [5.87, 1.06, 9.1], [8.03, 7.94, 1.28], [3.79, 1.79, 7.86], [2.18, 7.03, 2.26], [1.28, 8.07, 7.7], [8.51, 0.97, 4.26], [2.78, 2.21, 1.78], [2.54, 5.44, 4.54], [10.41, 10.4, 3.52], [5.79, 1.09, 5.64], [4.62, 4.33, 8.12], [10.17, 2.91, 5.26], [5.04, 0.74, 1.08], [6.48, 1.73, 2.83], [10.71, 5.7, 5.27], [8.06, 5.79, 2.71], [4.69, 7.06, 2.84], [1.18, 1.6, 6.02], [7.66, 3.29, 4.53], [0.98, 1.2, 3.43], [4.29, 9.55, 2.28], [0.48, 1.04, 1.02], [7.65, 0.84, 0.65], [8.48, 8.87, 4.77]], "Si": [[1.25, 9.16, 6.45], [6.5, 0.42, 1.74], [3.83, 4.38, 4.33], [7.84, 6.24, 1.13], [4.87, 5.69, 1.9], [4.34, 1.37, 9.44], [0.42, 10.79, 2.18], [8.02, 2.23, 3.33], [9.13, 9.13, 6.32], [1.86, 2.58, 3.08], [9.47, 6.15, 6.33], [0.94, 7.68, 9.27], [7.96, 2.51, 0.47], [9.73, 1.58, 9.19]]}}, "density": {"method": "The volume that VASP's r²SCAN+rVV10 gave after the learned potential's quench.", "known_error": "It was 4% from the measured density (root mean square) in 45 oxide glasses and dense films.", "g_per_cm3": 7.61}, "thermal_conductivity": {"method": "Calculated by the harmonic theory of Allen and Feldman, in r²SCAN+rVV10 without spin, by our plane-wave PAW DFT code. That relaxed the cell's atoms again at its volume, to 0.003 eV/Å, and found its force constants by perturbation theory, at 500 eV and Γ. They were interpolated to 4×4×4 wavevectors, with the long-ranged forces of the Born charges. A mode's diffusivity sums its couplings to the others by the heat flux, and we gave that sum's delta function a Gaussian's standard deviation of 1.3 meV, which is four spacings of the lower half of the modes. The modes have Bose–Einstein statistics, and the structure is frozen at every temperature. Anharmonicity, the long free paths of sound waves, any electrons' heat and a film's interfaces are left out.", "known_error": "It usually reads low, and it failed its check on films. For about 55 bulk oxide glasses at room temperature, it gave a median 0.8 of the measured value, and 0.65 to 1.1 for eight in ten. About a quarter of those were measured as diffusivities, which we multiplied by our own heat capacities. For 19 oxide and nitride films the median was 0.8 too, but that range was 0.5 to 1.6, and it predicted the changes between one laboratory's films no better than assuming none. In–Zn and In–Ga–Zn oxides read 0.45 to 0.75, and no oxide of Hf or Zr could be checked. Other temperatures are nearly unchecked, and the cold values can be much lower still, as Si₃N₄'s was at 100 K.", "at_300_k_w_per_m_k": 0.662, "along_x_y_and_z_at_300_k_w_per_m_k": [0.685, 0.641, 0.66], "by_temperature_w_per_m_k": {"100 K": 0.319, "150 K": 0.435, "200 K": 0.529, "250 K": 0.604, "300 K": 0.662, "400 K": 0.741, "500 K": 0.788, "600 K": 0.818}}, "dielectric_response": {"method": "Perturbation theory in r²SCAN+rVV10 by our DFT code, on a shifted 2×2×2 mesh, with the ions' part from the harmonic modes at Γ. One soft mode can dominate that part in a cell.", "known_error": "These weren't themselves checked against measurements. In 356 oxide cells both constants were a median 2% above those of a method in VASP, whose static constant erred by about 25% against measured oxides. That one was 1.6 to 1.8 times too high for five of nine films with much La or Zr, and only 0.4 to 0.6 of the four highest measured constants, those of Nb₂O₅, SrTa₂O₆, LaLuO₃ and a bismuth borate.", "electronic_dielectric_constant": 4.91, "static_dielectric_constant": 15.9, "mean_born_charges_e": {"Hf": 4.61, "N": -2.9, "O": -2.39, "Si": 3.51}}, "run_times": ["r²SCAN+rVV10 relaxation, perturbation theory with a field and Allen–Feldman sums in our DFT code (104 atoms): 758 s on 16 vCPUs (AMD EPYC)."]}